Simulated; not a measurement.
{"formula": "Ni2RhZn3", "space_group": "Cmmm", "property": "optical response and colour of a metal", "method": {"name": "r²SCAN", "program": "dft", "known_error": "In our tests on 21 metals, its reflectance near 633 nm missed the measured one by 4 percentage points in the median, but by 19 to 28 in copper, TiN and AuAl₂, and in an earlier test by 38 in VN."}, "notes": ["The spectrum is that of independent particles, without local fields or spin–orbit coupling. The free electrons' damping isn't calculated, but taken as 0.1 eV. The transitions between bands are smeared by 0.1 eV, and their lifetimes, which would smooth peaks and dips, are left out.", "A reflectance is a flat surface's at normal incidence, and the colour is that of its mirror reflection in daylight. They and ε are means over polarisations. The film is free-standing and has that mean ε, and the sunlight is AM1.5G. The sphere is far smaller than the wavelength, and a value for a range is a mean over photon energy.", "The lowest plasmon is taken as the first energy at which ε₁ rises through zero with an ε₂ under 2, or under 5 if that zero is sharp. The strongest peak of energy loss can lie far higher. Over 8 eV ε₁ often grazes zero, so the plasmon can be many eV wide, and another zero could have counted. Its energy hasn't been tested against measurement."], "structure": {"cell": {"a": 4.107, "b": 12.32, "c": 5.769}, "sites": [["Ni", "2a", 0, 0, 0], ["Ni", "2d", 0, 0, 0.5], ["Ni", "4i", 0, 0.3335, 0], ["Rh", "4j", 0, 0.3355, 0.5], ["Zn", "4l", 0, 0.5, 0.2418], ["Zn", "8n", 0, 0.1648, 0.2405]], "relaxed_in": "r²SCAN", "starting_structure": "a calculated one from the Alexandria database"}, "values": {"unscreened_plasma_energy_of_free_electrons_eV": 5.02, "least_unscreened_plasma_energy_over_polarisations_eV": 4.52, "polarisation_of_plasmon_and_onset": "along a", "lowest_plasmon_eV": 13.95, "interband_onset_eV": null, "reflectance_percent": {"450 nm": 52, "550 nm": 58, "633 nm": 59, "650 nm": 60}, "permittivity_at_633_nm": {"ε1": -5.8, "ε2": 19}, "interband_ε2": {"0.5 eV": 32, "0.75 eV": 36, "1 eV": 36, "1.25 eV": 29, "1.5 eV": 25, "2 eV": 18, "3 eV": 8.4, "5 eV": 9.3}, "plasmonic_quality_−ε1/ε2_at_633_nm": 0.31, "colour_CIELAB": {"L*": 81, "a*": -1, "b*": 6, "C*": 6}, "sunlight_absorbed_by_an_opaque_piece_percent": 39, "daylight_through_a_10_nm_film_percent": 27, "width_of_hyperbolic_range_eV": 0.0, "absorption_of_a_small_sphere_in_water_um2_per_um3": {"400 to 700 nm": 22, "700 to 1350 nm": 5.2}, "mean_interband_ε2_from_800_to_2500_nm": 32}, "ground_state": {"method": "r²SCAN", "program": "dft", "energy_above_hull_meV_per_atom": 0, "magnetic_order": "none"}, "notes_on_the_results": {"notes": ["The free electrons' plasma energy is 5.02 eV (5.3 along a, 5.2 along b and 4.5 along c). The plasmon is given for light polarised along a, where the crystal conducts best. That polarisation's ε₁ first rises through zero at 3.49 eV, but with an ε₂ of 6.5 that is too damped to count as a plasmon. The lowest zero that is sharp, or has little loss, is the plasmon at 13.95 eV.", "Up to 8 eV, the mean ε₂ of the transitions between bands has local peaks of 37 at 0.8 eV and 10 at 4.6 eV. For light polarised along a, the ε₂ of the transitions between bands is already over 1 at 0.3 eV, the lowest energy that is looked at, so no onset is given. A clear window, in which it stays under 1 just above the plasmon, is looked for only where the plasmon lies under 5 eV.", "At 633 nm, depending on the polarisation, it reflects 59% along a, 59% along b and 61% along c, a contrast of 2 points.", "Between 0.5 and 5 eV, a small sphere of it in water absorbs with its most prominent peak at 3.40 eV, where its cross-section for each volume is 44 μm² per μm³ and ε is −0.79 + 6.7i for the polarisation that absorbs most. The sphere's plasmon needs ε₁ near −3.5 and a small ε₂.", "From 4.63 eV to 5.10 eV, ε₁ is negative for one polarisation and positive for another, and that is the widest of several such stretches. But to count as hyperbolic it has to be larger in size than ε₂ in both, and no such range is 0.05 eV wide. Within that stretch it comes nearest at 4.93 eV, where ε is 1.2 + 9.1i along a, 0.90 + 9.1i along b and −1.2 + 9.4i along c."]}, "run_times": {"this_property": ["r²SCAN single point with independent-particle optics (12 atoms, 432 k-points, 216-point k-mesh for the optics, 169 bands, k·p interpolation between the k-points): 3.2 min on 4 vCPUs (AMD EPYC)."]}}